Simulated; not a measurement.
{"formula": "U2Os2Zn", "space_group": "Immm", "property": "Mössbauer parameters", "of": {"nucleus": "189Os"}, "method": {"name": "r²SCAN", "program": "dft", "known_error": "These runs use the DFT code's usual PAW data, as the ground state did."}, "notes": ["The parameters are for atoms at rest. Velocities are for the γ ray of 36.2 keV. The coupling is eQVzz, for the ground level's tabulated quadrupole moment Q of +860 mb (Stone, IAEA, INDC(NDS)-0833, 2021).", "The hyperfine field rests on the calculated magnetic order, leaves out its orbital and dipolar parts, which can be as large, and isn't given as a value. It has hardly been tested at this nucleus, and may be several times off.", "The isomer shift is against a source of ¹⁸⁹Ir, from the density at the nucleus by a straight line that is fitted to the measured shifts of 5 sites. So few sites, none of them in an alloy, make the known error itself unsure, and three of them are complex ions, which we calculated in salts of our own choice. We haven't compared this nucleus's calculated couplings with measured ones.", "Spin–orbit coupling is left out, which can move the gradients at and beside U and Os. In our tests it moved some heavy elements' by next to nothing, and Bi's in Bi₂Se₃ by over half.", "The gradients are those of the magnetic state, whose order, uneven filling of the orbitals or slight distortion can give a site a gradient or an asymmetry that the structure's symmetry forbids.", "The remaining notes are on the crystal's structure and ground state.", "A partly filled 5f shell has several states in r²SCAN, and a calculation can end in one that is up to 0.1 eV per atom above the lowest, with another gap and another ranking of the magnetic orders. In our tests, r²SCAN's volumes for metals with moments on uranium ran from 4% too small to 7% too large.", "DFT can miss strong correlation in the 5f bands of uranium, so the real states at the Fermi level may be quite different.", "r²SCAN can give a metal moments that are too large, or that the real one lacks, and can choose the wrong order."], "caution": "The crystal's structure or ground state is in some doubt; see the notes after the results.", "values": {"sites": {"Os": {"isomer_shift_mm_per_s": -1.82, "quadrupole_coupling_mm_per_s": 32.19, "Vzz_1e21_V_per_m2": 45.2, "asymmetry": 0.33, "Vzz_axis": "along c", "contact_hyperfine_field_T": null}}}, "structure": {"cell": {"a": 4.432, "b": 5.754, "c": 7.389}, "sites": [["U", "4i", 0, 0, 0.3172], ["Os", "4g", 0, 0.2483, 0], ["Zn", "2b", 0, 0.5, 0.5]], "relaxed_in": "r²SCAN", "starting_structure": "a calculated one from the Alexandria database"}, "ground_state": {"method": "r²SCAN", "program": "dft", "energy_above_hull_meV_per_atom": 0, "magnetic_order": "ferromagnetic"}, "notes_on_the_results": {"notes": ["At Os the calculation gives a contact hyperfine field of −33.0 T, counted as positive along the crystal's net spin moment.", "By Löwdin's projections in the DFT code, Os's d orbitals hold 6.95 electrons, and dxy + dx²−y² − (dxz + dyz)/2 − dz² is −0.13, with z along the axis of Vzz. These counts move charge from anions to cations, so they compare only between sites with like neighbours, and to about 0.03 electron. A positive imbalance makes Vzz more positive, but uneven p orbitals, which aren't counted, often outweigh it.", "The remaining notes are on the crystal's structure and ground state.", "The ground state's moments on uranium are the spins alone, without the orbital moments that spin–orbit coupling brings. The real moments on uranium, and their order, may be quite different, and in many such metals they vanish."]}, "run_times": {"this_property": ["r²SCAN single point with electric field gradients (5 atoms, 4,800 k-points, spin-polarised): 59 s on 16 vCPUs (Intel Xeon).", "r²SCAN single point with electric field gradients on a coarser k-mesh as a check (5 atoms, 2,025 k-points, spin-polarised): 2.3 min on 4 vCPUs (Intel Xeon).", "r²SCAN single point (5 atoms, 1,152 k-points, spin-polarised): 72 s on 4 vCPUs (AMD EPYC).", "Together these used 30 vCPU-minutes."]}}